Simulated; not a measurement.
{"formula": "CaRhPdAl5", "space_group": "Imm2", "property": "relaxed structure and formation energy", "method": {"name": "r²SCAN", "program": "dft", "known_error": "On alloys and other crystals with few anions or none in our tests, it missed measured formation enthalpies by 0.05 eV per atom and volumes by 1.5% on average. Its competing phases and elements may have used any of our builds. Put on one zero, their energies agreed within 0.13 meV per atom in nine of ten, but about one magnetic run in fifty ended in another state."}, "notes": ["A learned potential took the relaxation's first steps, and DFT finished it. No distortion of lower symmetry was looked for, except any that an order of spins or orbitals brings, so the crystal may be unstable against one.", "The hull is built from a list of measured and predicted phases of these elements, in the same method. Most of those were relaxed by a learned potential and then loosely by DFT, which in a few left the potential's cell as it was.", "In our tests the cohesive energies of 22 transition metals missed by 0.4 eV per atom on average, and a compound carries its elements' errors in proportion.", "The states at the Fermi level are averaged over about 0.1 eV.", "A label such as Al1 counts that element's sites, in the structure's order.", "Our list of phases has no other structure of this formula, so none was compared."], "structure": {"cell": {"a": 3.967, "b": 7.373, "c": 9.853}, "sites": [["Ca", "2a", 0, 0, 0], ["Rh", "2b", 0, 0.5, 0.2403], ["Pd", "2b", 0, 0.5, 0.755], ["Al", "2b", 0, 0.5, 0.9997], ["Al", "4d", 0, 0.1865, 0.6547], ["Al", "4d", 0, 0.1932, 0.3474]], "relaxed_in": "r²SCAN", "before_relaxation": {"source": "a calculated one from the Open Quantum Materials Database", "space_group": "Imm2", "cell": {"a": 3.935, "b": 7.449, "c": 9.958}, "sites": [["Ca", "2a", 0, 0, 0], ["Rh", "2b", 0, 0.5, 0.2412], ["Pd", "2b", 0, 0.5, 0.7548], ["Al", "2b", 0, 0.5, 1], ["Al", "4d", 0, 0.1881, 0.6532], ["Al", "4d", 0, 0.1953, 0.3503]]}}, "values": {"formation_energy_eV_per_atom": -0.677, "energy_above_hull_meV_per_atom": 77, "cohesive_energy_eV_per_atom": 4.38, "band_gap_eV": 0.0, "states_at_fermi_level_per_eV_per_atom": 0.43, "unenhanced_sommerfeld_coefficient_mJ_per_K2_per_mol_of_atoms": 1.0, "density_g_per_cm3": 4.43, "volume_Å3_per_atom": 18.01, "magnetic_order": "none", "dimensions_of_bonding": 3, "is_polar": true, "nearest_neighbours_Å": {"Rh–Al": 2.37, "Pd–Al": 2.41, "Ca–Pd": 3.2}, "neighbours": {"Ca": "2 Pd at 3.20 Å, 2 Rh at 3.24 Å and 14 Al at 3.36 to 3.71 Å", "Rh": "7 Al (1 at 2.37, 2 at 2.50 and 4 at 2.56 Å) and 2 Ca at 3.24 Å", "Pd": "7 Al (1 at 2.41, 2 at 2.51 and 4 at 2.61 Å) and 2 Ca at 3.20 Å", "Al1": "1 Rh at 2.37 Å, 1 Pd at 2.41 Å (Rh–Al–Pd 180°), 8 Al (4 at 2.86 and 4 at 2.87 Å) and 2 Ca at 3.69 Å", "Al2": "1 Pd at 2.51 Å, 2 Rh at 2.56 Å, 6 Al at 2.75 to 3.03 Å and 3 Ca (2 at 3.41 and 1 at 3.67 Å)", "Al3": "1 Rh at 2.50 Å, 2 Pd at 2.61 Å, 6 Al at 2.85 to 3.03 Å and 2 Ca at 3.36 Å"}, "shortest_distances_of_other_pairs_Å": {"Ca–Ca": 3.97, "Rh–Rh": 3.97, "Pd–Pd": 3.97}, "lowest_mixture_of_other_formulas": [{"formula": "Ca3Rh4Al12", "space_group": "P6_3/mmc", "share_of_atoms": 0.509, "formation_energy_eV_per_atom": -0.768}, {"formula": "Ca2Pd3Al9", "space_group": "Cmcm", "share_of_atoms": 0.312, "formation_energy_eV_per_atom": -0.659, "structure_is_by_analogy": true}, {"formula": "PdAl", "space_group": "P2_13", "share_of_atoms": 0.116, "formation_energy_eV_per_atom": -0.926, "structure_is_from": "the Materials Project"}, {"formula": "Rh2Al5", "space_group": "P6_3/mmc", "share_of_atoms": 0.062, "formation_energy_eV_per_atom": -0.797, "structure_is_from": "the Materials Project"}], "energy_above_that_mixture_meV_per_atom": 77}, "notes_on_the_results": {"notes": ["The formation energy is relative to fcc Ca, fcc Rh, fcc Pd (ferromagnetic in r²SCAN, unlike the real metal; the moments lower that metal by about 10 meV per Pd atom) and fcc Al.", "No moments survive from a start with parallel spins."]}, "run_times": {"relaxation_and_ground_state": ["The learned potential PET-MAD, first guess at the structure, which DFT may not use (8 atoms): 11 s on 4 vCPUs (AMD EPYC).", "r²SCAN single point, 4 runs (8 atoms): from 8 s (288 k-points, light settings) to 30 s (640 k-points) on 4 vCPUs, summing to 73 s.", "r²SCAN relaxation, 2 runs (8 atoms): 12 s (288 k-points, 7 steps) and 14 s (640 k-points, 5 steps) on 16 vCPUs (AMD EPYC).", "r²SCAN single point with band energies (8 atoms, 288 k-points, bands at 286 k-points): 14 s on 16 vCPUs (AMD EPYC).", "Together these used 16 vCPU-minutes."]}}